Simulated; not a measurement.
{"formula": "NaFeO2", "space_group": "Pna2_1", "property": "relaxed structure and ground state", "method": {"name": "LAK", "program": "VASP 6.6.1", "in_general": "The crystal is relaxed with density functional theory in VASP, a plane-wave PAW code, using LAK, a meta-GGA functional, with spin. DFT starts from a learned potential's guess (PET-MAD or PET-OMat) where that lies near the starting structure, and from the starting structure too where the guess goes far. A few collinear magnetic orders are tried wherever a moment survives, and the relaxation keeps the starting symmetry unless such an order lowers it. All this is at 0 K, for perfectly ordered crystals, without zero-point energy, spin–orbit coupling, a Hubbard U or long-range dispersion forces. VASP gives the energies, forces and stresses, and our own optimiser moves the atoms and the cell, with the stress corrected for the finite cutoff."}, "structure": {"cell": {"a": 5.712, "b": 7.04, "c": 5.4}, "sites": [["Na", "4a", 0.0793, 0.1221, 0], ["Fe", "4a", 0.0704, 0.6266, 0.0109], ["O", "4a", 0.0468, 0.5907, 0.3539], ["O", "4a", 0.1125, 0.16, 0.4264]], "relaxed_in": "LAK", "starting_structure": "a measured one from the Crystallography Open Database", "before_relaxation": {"space_group": "Pna2_1", "cell": {"a": 5.672, "b": 7.136, "c": 5.377}, "sites": [["Na", "4a", 0.084, 0.151, 0], ["Fe", "4a", 0.062, 0.63, 0.011], ["O", "4a", 0.043, 0.584, 0.35], ["O", "4a", 0.12, 0.153, 0.438]]}}, "values": {"volume_Å3_per_atom": 13.57, "density_g_per_cm3": 3.39, "formation_energy_eV_per_atom": -1.939, "band_gap_eV": 3.11, "least_direct_gap_eV": 3.11, "magnetic_order": "antiferromagnetic", "net_spin_moment_μB_per_formula_unit": 0.0, "largest_atomic_spin_moment_μB": 3.65}, "measured": ["Measured at an unlisted temperature: a = 5.672 Å, b = 7.136 Å and c = 5.377 Å (Bertaut et al., Journal de physique, 1964; COD 1008191). The relaxed volume is 0.2% smaller. In the measured cell, the relaxed fractional coordinates put every atom within 0.21 Å of its measured place."], "notes_on_the_results": {"notes": ["Relaxed NaFeO₂: space group Pna2_1, 16 atoms in the primitive cell, 13.57 Å³ per atom, 3.39 g/cm³", "Neighbours: Na has 4 O (2 at 2.29, 1 at 2.30 and 1 at 2.33 Å) [NaO₄ tetrahedron, angles 105 to 124°; 1 more O at 3.11 Å]. Fe has 4 O (2 at 1.87, 1 at 1.88 and 1 at 1.89 Å) [FeO₄ tetrahedron]. O1 has 2 Fe at 1.87 Å (126° apart) and 2 Na at 2.29 Å. O2 has 2 Fe at 1.88 and 1.89 Å (125° apart) and 2 Na at 2.30 and 2.33 Å. The shortest Na–Fe distance is 3.29 Å, Na–Na 3.33 Å and Fe–Fe 3.33 Å.", "DFT ends in this structure both from the starting structure and from a learned potential's guess.", "Formation energy: −1.939 eV per atom, from bcc Na (space group Im-3m), ferromagnetic bcc Fe (space group Im-3m) and O₂ molecules.", "Magnetism: antiferromagnetic, with no net moment. Spins are opposed in all of the Fe–Fe pairs at 3.34 Å. The spins form alternating (010) layers, 1.8 Å apart. The moments within atomic spheres, whose radii are about 0.4 of each atom's shortest bond and so grow with it, are Fe ±3.65 μB.", "This is the lowest state found from 14 collinear starts. On the structure relaxed from parallel spins, rougher runs with fewer k-points give the states these energies in meV per Fe, by the share of Fe–Fe pairs that are opposed: this order (all at 3.33 Å, all at 3.37 Å and all at 6.10 Å), −313; all at 3.33 Å, half at 3.37 Å and half at 6.10 Å, −237; half at 3.33 Å, all at 3.37 Å and none at 6.10 Å, −236; half at 3.33 Å, all at 3.37 Å and all at 6.10 Å, −235; parallel, 0. With each relaxed and with the full k-points, this state lies 335 meV per Fe below parallel spins. The list leaves out further states, from −161 up.", "Band gap (LAK): 3.11 eV, direct, at the zone-boundary point k = (0.5, 0.5, 0.5). Here k is in the reciprocal axes of the conventional cell."]}, "run_times": {"this_calculation": ["VASP, LAK single point, 10 runs (16 atoms, light settings): from 4.6 min (24 k-points) to 9.2 min (32 k-points, spin-polarised) on 4 vCPUs (AMD EPYC), summing to 70 min.", "VASP, LAK single point, 10 runs (spin-polarised): from 7.6 min (32 atoms, 12 k-points, light settings) to 37 min (32 atoms, 16 k-points, light settings) on 16 vCPUs (AMD EPYC), summing to 2.2 h.", "The learned potential PET-OMat, finite-difference Hessian to precondition DFT's relaxation, 3 runs (16 atoms): 9 to 10 s each on 4 vCPUs (AMD EPYC), summing to 29 s.", "VASP, LAK relaxation, 3 runs (16 atoms, spin-polarised): from 10 min (24 k-points, 4 steps) to 20 min (24 k-points, 6 steps) on 16 vCPUs (AMD EPYC), summing to 51 min.", "VASP, LAK single point with band energies (16 atoms, 96 k-points, bands at 156 k-points, spin-polarised): 30 min on 16 vCPUs (AMD EPYC).", "Together these used 61 vCPU-hours."]}}